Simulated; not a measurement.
{"formula": "Sr3Nb2MoO9", "space_group": "P-3m1", "property": "magnetic ground state among collinear orders", "method": {"name": "r²SCAN+U (U = 2.7 eV on Mo)", "program": "dft", "known_error": "On oxides and halides with a U in our tests, it told rightly whether a magnet has a net moment or is an antiferromagnet in 158 of 184, missed measured ordered moments by 0.3 μB on average, and gave an order to 10 of 11 that really have none. Its competing phases and elements may have used one too. Put on one zero, their energies agreed within 0.13 meV per atom in nine of ten, but about one magnetic run in fifty ended in another state."}, "notes": ["The moments are spins alone, and a site's is that within a sphere whose radius is about 0.4 of its atom's shortest bond. That holds only a third to three quarters of a 4d or 5d ion's spin."], "caution": "Some of these results are doubtful; see the notes after them.", "structure": {"cell": {"a": 5.714, "c": 7.017}, "sites": [["Sr", "1a", 0, 0, 0], ["Sr", "2d", "1/3", "2/3", 0.3379], ["Nb", "2d", "1/3", "2/3", 0.8313], ["Mo", "1b", 0, 0, 0.5], ["O", "3e", 0.5, 0, 0], ["O", "6i", 0.1697, 0.8303, 0.673]], "relaxed_in": "r²SCAN+U (U = 2.7 eV on Mo)", "starting_structure": "a calculated one from the Alexandria database"}, "values": {"magnetic_order": "ferromagnetic", "kind_of_order_is_decided_in_this_method": true, "net_moment_μB_per_formula_unit": 2.0, "magnetisation_T": 0.12, "site_moments_μB": {"Nb": -0.16, "Mo": 1.51}, "spin_polarisation_at_fermi_level_percent": -100, "whole_band_gap_of_the_insulating_spin_eV": 1.67, "list_of_orders": [{"order": "parallel spins", "energy_meV_per_magnetic_atom": 0}, {"order": "spins opposed in none of the Mo–Mo pairs at 5.71 Å and half at 7.02 Å", "energy_meV_per_magnetic_atom": 59}, {"order": "spins opposed in none of the Mo–Mo pairs at 5.71 Å and all at 7.02 Å", "energy_meV_per_magnetic_atom": 139}, {"order": "spins opposed in 2/3 of the Mo–Mo pairs at 5.71 Å and all at 7.02 Å", "energy_meV_per_magnetic_atom": 162}]}, "ground_state": {"method": "r²SCAN+U", "program": "dft", "energy_above_hull_meV_per_atom": 52}, "notes_on_the_results": {"notes": ["By their coarse meshes of k-points, the list's energies can be several meV off.", "The polarisation is averaged over about 0.1 eV, and is negative since it favours the minority spin.", "The lowest calculated mixture of competing phases rests on the fitted energy of Mo, with which that metal's compounds are usually off by 0.1 eV for each of its atoms, and seldom by over 0.3. Alloys and other metal-rich compounds of Mo are left out in r²SCAN+U, and one of them might lower the mixture.", "The pairs that O bridges at over 140° are Mo–O–Nb at 4.04 Å (179°), all opposed; and Nb–O–Nb at 4.06 Å (180°), all parallel.", "This is the lowest state found from eight collinear starts. The list's distances and energies, per Mo, are from rougher runs with fewer k-points, on the structure relaxed from parallel spins. With the two compared states relaxed and with the full k-points, the best other state of short period lies 115 meV per Mo higher. An order that turns over less often, as with two layers up and two down, lies closer to parallel spins, at +65 meV per Mo with the full k-points, but isn't counted as the best other state. The list leaves out further states, from +197 up.", "The Mo ions lie on a symmetry axis and, by a rough count from the net moment, may have their d level partly filled. Uniform strains that split it led to no clearly lower state, but no run started from a Jahn–Teller distortion that alternates from ion to ion. So r²SCAN+U could have missed a gap that needs such a distortion, or an order of the orbitals or charges.", "The electrons with a U may settle in several states, and this is the lowest that a search found in this cell.", "The ground state's Fermi level lies about 0.8 eV above a gap of about 0.6 eV, with 1 electron between them for every 15 atoms. It is a half-metal, with its gap in the majority spin.", "The crystal comes out as a metal with its U, which suits insulators: a U favours moments, and an order of charges or orbitals that would open a gap can be missed."]}}